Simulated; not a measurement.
{"formula": "Ba2PtZrO6", "space_group": "Fm-3m", "property": "Seebeck coefficient against doping and temperature", "of": {"carriers": "holes"}, "method": {"name": "Boltzmann equation at a constant relaxation time, on r²SCAN's bands with spin–orbit coupling", "program": "The DFT code and BoltzTraP2 26.3.1", "known_error": "In our only tests with gaps over 1 eV in r²SCAN, on three oxides and TiCoSb, whose gaps reach 2.2 eV, it fell short of all 14 measured coefficients, typically by a third."}, "notes": ["BoltzTraP2 interpolated the bands from 188 k-points that symmetry leaves distinct, and misses further points near the edges by about 1 meV.", "Each mass is that of one parabolic band with as many holes and the same conductivity or Seebeck coefficient.", "While one sign of carrier conducts, the coefficient depends on how the relaxation time changes with energy, and not on its length. The second set of values has scattering in proportion to the density of states, which in doped crystals missed measurements by more, nearly always falling short, and sometimes had the wrong sign.", "Doping only moves the Fermi level in the static crystal's bands, which is crude at 10²¹ per cm³. Phonon drag and polarons are left out, and whether the crystal can be so doped or so heated isn't calculated.", "The remaining notes are on the crystal's structure and ground state.", "In our tests on compounds of Rh, Ir, Pd, Pt or Au with oxygen or a halogen, the gap in r²SCAN was typically 30 to 50% narrower than HSE06's, which may itself be too wide.", "With spin–orbit coupling a gap in r²SCAN is usually too narrow, so it needn't be nearer the real one than the gap without."], "caution": "Some of these results are doubtful; see the notes after them.", "values": {"net_doping_per_cm3": [1e+18, 1e+19, 1e+20, 1e+21], "seebeck_coefficient_microvolt_per_K": {"300 K": [701, 503, 307, 132], "600 K": [781, 582, 384, 191], "900 K": [815, 616, 418, 221]}, "seebeck_coefficient_with_scattering_by_density_of_states_microvolt_per_K": {"300 K": [639, 441, 248, 86], "600 K": [742, 544, 347, 166], "900 K": [798, 600, 403, 213]}, "conductivity_over_relaxation_time_1e18_per_ohm_m_s": {"300 K": [0.011, 0.11, 1.0, 9.4], "600 K": [0.0086, 0.086, 0.86, 8.0], "900 K": [0.0074, 0.074, 0.74, 7.0]}, "undoped_seebeck_coefficient_microvolt_per_K": {"900 K": -870}, "undoped_seebeck_coefficient_with_scattering_by_density_of_states_microvolt_per_K": {"900 K": -1051}, "undoped_conductivity_over_relaxation_time_1e18_per_ohm_m_s": {"900 K": 0.0003}, "undoped_carriers_of_each_sign_per_cm3": {"900 K": 5200000000000000.0}, "fermi_level_below_the_valence_band_top_eV": {"300 K": [-0.15, -0.09, -0.03, 0.06], "600 K": [-0.35, -0.23, -0.11, 0.02], "900 K": [-0.58, -0.4, -0.22, -0.03]}, "conductivity_mass_in_electron_masses": {"300 K": [2.7, 2.7, 2.7, 3.0], "600 K": [3.3, 3.3, 3.3, 3.5], "900 K": [3.8, 3.8, 3.8, 4.0]}, "seebeck_mass_in_electron_masses": {"300 K": [5.0, 5.0, 5.0, 5.1], "600 K": [4.6, 4.6, 4.6, 4.4], "900 K": [4.0, 4.0, 4.0, 3.8]}, "highest_power_factor_over_relaxation_time_1e10_W_per_m_K2_s": {"300 K": 17, "600 K": 29, "900 K": 34}, "doping_at_that_power_factor_per_cm3": {"300 K": 8e+20, "600 K": 1e+21, "900 K": 1e+21}, "seebeck_coefficient_at_that_power_factor_microvolt_per_K": {"300 K": 150, "600 K": 191, "900 K": 221}, "gap_of_these_bands_eV": 1.89}, "structure": {"cell": {"a": 8.211}, "sites": [["Ba", "8c", 0.25, 0.25, 0.25], ["Pt", "4a", 0, 0, 0], ["Zr", "4b", 0.5, 0.5, 0.5], ["O", "24e", 0.2464, 0, 0]], "relaxed_in": "r²SCAN", "starting_structure": "a calculated one from the Alexandria database"}, "ground_state": {"method": "r²SCAN", "program": "dft", "energy_above_hull_meV_per_atom": 0, "magnetic_order": "none"}, "notes_on_the_results": {"notes": ["The bands have a gap of 1.89 eV, against a gap of 2.01 eV without spin–orbit coupling.", "Within 0.3 eV of their top, the valence bands have maxima at X (3 valleys). Valleys with a barrier of under 15 meV between them count as one.", "The undoped values hang on the gap, and the coefficient above all on the assumption that electrons and holes have the same relaxation time. At 900 K they hold only for a perfect crystal, since a real one's defects can outnumber so few carriers. At 900 K the coefficient can be tens of μV/K off, since the sums count no state over 18 kT from the Fermi level. At 300 and 600 K the gap is too wide for the sums to give them.", "The highest power factor is sought among the dopings of 10¹⁷ to 10²¹ per cm³ that give the coefficient the carriers' own sign, and leave the Fermi level within 0.5 eV of the gap. At 600 and 900 K it is still rising at one of those limits."]}, "run_times": {"this_property": ["r²SCAN+SOC single point with band energies, 2 runs (10 atoms, 4×4×4 k-mesh): 9 s (bands at 6 k-points) and 11 s (bands at 20 k-points) on 4 vCPUs (AMD EPYC).", "r²SCAN+SOC single point with band energies, 2 runs (10 atoms, 4×4×4 k-mesh): 9 s (bands at 90 k-points) and 12 s (bands at 108 k-points) on 16 vCPUs.", "BoltzTraP2, band interpolation and Boltzmann transport (10 atoms, 5 bands, 188 irreducible k-points): 9 s on 4 vCPUs (Intel Xeon).", "BoltzTraP2, band interpolation and search for valleys (10 atoms, 5 bands, 188 irreducible k-points): 10 s on 4 vCPUs (Intel Xeon).", "Together these used 8.2 vCPU-minutes."]}}